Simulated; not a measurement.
{"formula": "Fe9Ti7O24", "space_group": "P1", "property": "relaxed structure and formation energy", "method": {"name": "r²SCAN+U (U = 2.5 eV on Fe and 1.4 eV on Ti)", "program": "dft", "known_error": "On oxides and halides with a U in our tests, it missed measured formation enthalpies by 0.03 eV per atom and volumes by 1% on average. Its competing phases and elements may have used any of our builds. Put on one zero, their energies agreed within 0.13 meV per atom in nine of ten, but about one magnetic run in fifty ended in another state."}, "notes": ["A learned potential took the relaxation's first steps, and DFT finished it. No distortion of lower symmetry was looked for, except any that an order of spins or orbitals brings, so the crystal may be unstable against one.", "The hull is built from a list of measured and predicted phases of these elements, in the same method. Most of those were relaxed by a learned potential and then loosely by DFT, which in a few left the potential's cell as it was.", "The energies of the metals with a U, and of O₂, F₂ and Cl₂, each have a shift that is fitted to measured formation enthalpies.", "A label such as Fe1 counts that element's sites, in the structure's order.", "The formation energy is relative to Fe's fitted energy, Ti's fitted energy and O₂'s fitted energy.", "In our tests on oxides, the gap in r²SCAN with a U missed measured ones by 0.5 eV on average, and was about as often too wide as too narrow.", "r²SCAN+U can choose the wrong magnetic order, or give one to a crystal that really has none."], "caution": "Some of these results are doubtful; see the notes after them.", "values": {"formation_energy_eV_per_atom": -2.466, "energy_above_hull_meV_per_atom": 15, "band_gap_eV": 1.08, "gap_is_direct": false, "least_direct_gap_eV": 1.27, "density_g_per_cm3": 4.81, "volume_Å3_per_atom": 10.55, "magnetic_order": "ferrimagnetic", "kind_of_order_is_decided_in_this_method": false, "net_moment_μB_per_formula_unit": 2.0, "dimensions_of_bonding": 3, "is_polar": true, "nearest_neighbours_Å": {"Ti–O": 1.85, "Fe–O": 1.9}, "neighbours": {"Fe1, Fe3, Fe4, Fe5, Fe6, Fe7 and Fe8": "6 O at 2.00 to 2.28 Å [FeO₆ octahedron, uneven bonds, angles 74 to 105°]", "Fe2 and Fe9": "6 O at 1.90 to 2.21 Å [FeO₆ octahedron, uneven bonds, angles 75 to 108°]", "Ti1, Ti3, Ti4, Ti5 and Ti7": "6 O at 1.85 to 2.27 Å [TiO₆ octahedron, uneven bonds, angles 77 to 104°]", "Ti2": "6 O at 1.85 to 2.12 Å [TiO₆ octahedron, uneven bonds, angles 80 to 104°]", "Ti6": "6 O at 1.87 to 2.20 Å [TiO₆ octahedron, uneven bonds, angles 75 to 102°]", "O1, O5, O7, O9, O12, O15, O18 and O22": "2 Ti at 1.86 to 2.11 Å and 2 Fe at 2.02 to 2.26 Å", "O2, O4 and O17": "1 Ti at 1.85 to 1.88 Å and 3 Fe at 2.04 to 2.23 Å", "O3, O14 and O24": "2 Ti (1 at 1.85 to 1.86 and 1 at 2.09 to 2.12 Å) and 2 Fe at 2.10 to 2.21 Å", "O6, O10 and O21": "2 Ti (1 at 1.87 to 1.88 and 1 at 2.20 to 2.27 Å) and 2 Fe at 2.01 to 2.23 Å", "O8": "2 Ti at 1.90 and 2.16 Å and 2 Fe at 2.01 and 2.28 Å", "O11, O19 and O23": "3 Fe at 1.90 to 2.18 Å and 1 Ti at 2.02 to 2.08 Å", "O13 and O16": "2 Ti at 1.89 to 2.12 Å and 2 Fe at 2.09 to 2.16 Å", "O20": "2 Ti at 1.88 and 2.11 Å and 2 Fe at 2.01 and 2.26 Å"}, "shortest_distances_of_other_pairs_Å": {"Fe–Fe": 2.88, "Fe–Ti": 2.93, "Ti–Ti": 2.97}, "lowest_mixture_of_other_formulas": [{"formula": "FeTiO3", "space_group": "P-1", "share_of_atoms": 0.875, "formation_energy_eV_per_atom": -2.592, "structure_is_from": "the Materials Project"}, {"formula": "Fe2O3", "space_group": "R-3c", "share_of_atoms": 0.125, "formation_energy_eV_per_atom": -1.703, "structure_is_from": "the Materials Project"}], "energy_above_that_mixture_meV_per_atom": 15}, "structure": {"cell": {"a": 5.103, "b": 5.52, "c": 15.081, "alpha": 83.64, "beta": 90.34, "gamma": 90.99}, "sites": [["Fe", "1a", 0, 0, 0], ["Fe", "1a", -0.0025, 0.0003, 0.7459], ["Fe", "1a", 0.0043, 0.5833, 0.6465], ["Fe", "1a", 0.0154, 0.5729, 0.1464], ["Fe", "1a", 0.0041, 0.0045, 0.4989], ["Fe", "1a", 0.5017, 0.0822, 0.3927], ["Fe", "1a", 0.499, 0.5048, 0.7502], ["Fe", "1a", 0.5083, 0.5019, 0.2486], ["Fe", "1a", 0.5194, 0.5035, 1.0026], ["Ti", "1a", 0.0105, 0.5752, 0.8967], ["Ti", "1a", 0.0031, -0.0066, 0.249], ["Ti", "1a", 0.0034, 0.5851, 0.3949], ["Ti", "1a", 0.5044, 0.0835, 0.145], ["Ti", "1a", 0.5012, 0.5034, 0.4989], ["Ti", "1a", 0.513, 0.0794, 0.8931], ["Ti", "1a", 0.51, 0.0886, 0.6429], ["O", "1a", 0.1401, 0.6417, 0.2804], ["O", "1a", 0.1475, 0.641, 0.7829], ["O", "1a", 0.1794, 0.9388, 0.1259], ["O", "1a", 0.1764, 0.9468, 0.6283], ["O", "1a", 0.1898, 0.3109, 0.4449], ["O", "1a", 0.2011, 0.3016, 0.9417], ["O", "1a", 0.306, 0.7679, 0.4509], ["O", "1a", 0.3294, 0.7934, 0.9425], ["O", "1a", 0.3424, 0.1259, 0.2683], ["O", "1a", 0.3515, 0.1281, 0.7805], ["O", "1a", 0.3832, 0.436, 0.1201], ["O", "1a", 0.3682, 0.4366, 0.6149], ["O", "1a", 0.6304, 0.1355, 0.0243], ["O", "1a", 0.6322, 0.1438, 0.5266], ["O", "1a", 0.667, 0.4522, 0.3749], ["O", "1a", 0.6818, 0.4283, 0.8771], ["O", "1a", 0.6948, 0.8175, 0.6928], ["O", "1a", 0.7043, 0.8172, 0.1917], ["O", "1a", 0.8044, 0.2872, 0.6989], ["O", "1a", 0.8236, 0.2701, 0.198], ["O", "1a", 0.8306, 0.9404, 0.8671], ["O", "1a", 0.8326, 0.6435, 0.5169], ["O", "1a", 0.8666, 0.6416, 0.0161], ["O", "1a", 0.869, 0.9399, 0.3636]], "relaxed_in": "r²SCAN+U (U = 2.5 eV on Fe and 1.4 eV on Ti)", "before_relaxation": {"source": "a calculated one from the Materials Project", "space_group": "P1", "cell": {"a": 5.147, "b": 5.613, "c": 15.126, "alpha": 83.75, "beta": 89.94, "gamma": 89.79}, "sites": [["Fe", "1a", 0, 0, 0], ["Fe", "1a", 0.0013, 0.0013, 0.7432], ["Fe", "1a", 0.0007, 0.5872, 0.6427], ["Fe", "1a", 0.0097, 0.589, 0.1452], ["Fe", "1a", 0.011, 0.0057, 0.4973], ["Fe", "1a", 0.5014, 0.0845, 0.3915], ["Fe", "1a", 0.5022, 0.5075, 0.7461], ["Fe", "1a", 0.5087, 0.5056, 0.2453], ["Fe", "1a", 0.5115, 0.5049, 0.9997], ["Ti", "1a", 0, 0.5752, 0.895], ["Ti", "1a", 0.0011, 0.0037, 0.2468], ["Ti", "1a", 0.0042, 0.5834, 0.3912], ["Ti", "1a", 0.5007, 0.0874, 0.1431], ["Ti", "1a", 0.5038, 0.5066, 0.4965], ["Ti", "1a", 0.5047, 0.0812, 0.8892], ["Ti", "1a", 0.5168, 0.0904, 0.6395], ["O", "1a", 0.1344, 0.642, 0.2749], ["O", "1a", 0.138, 0.6451, 0.7784], ["O", "1a", 0.1814, 0.9442, 0.1245], ["O", "1a", 0.1818, 0.9601, 0.6254], ["O", "1a", 0.1942, 0.3166, 0.4412], ["O", "1a", 0.2071, 0.3147, 0.9375], ["O", "1a", 0.3081, 0.7681, 0.4482], ["O", "1a", 0.3212, 0.8061, 0.9406], ["O", "1a", 0.3354, 0.1296, 0.267], ["O", "1a", 0.3477, 0.1301, 0.7784], ["O", "1a", 0.3663, 0.4385, 0.1176], ["O", "1a", 0.3661, 0.4411, 0.6118], ["O", "1a", 0.6322, 0.1355, 0.0223], ["O", "1a", 0.6361, 0.1441, 0.523], ["O", "1a", 0.6731, 0.4544, 0.3717], ["O", "1a", 0.6804, 0.4328, 0.8744], ["O", "1a", 0.6969, 0.8183, 0.6901], ["O", "1a", 0.7043, 0.8206, 0.1878], ["O", "1a", 0.7945, 0.2819, 0.6966], ["O", "1a", 0.816, 0.2728, 0.1961], ["O", "1a", 0.8262, 0.9467, 0.8655], ["O", "1a", 0.8334, 0.6404, 0.5157], ["O", "1a", 0.8618, 0.6296, 0.016], ["O", "1a", 0.8713, 0.9414, 0.3627]]}}, "notes_on_the_results": {"notes": ["Through its 6 O, each Fe shares faces with 0 to 1 Fe and 0 to 1 Ti, edges with 0 to 3 Fe and 0 to 3 Ti, and corners with 0 to 8 Fe (Fe–O–Fe 113 to 135°) and 1 to 9 Ti. Through its 6 O, each Ti shares a face with 1 Fe, edges with 0 to 3 Fe and 0 to 3 Ti, and corners with 3 to 9 Fe and 0 to 6 Ti (Ti–O–Ti 131 to 140°).", "Another structure of this formula, one from the Materials Project in space group P1 too but with its atoms arranged differently, lies 6 meV per atom below the crystal. That structure has a formation energy of −2.472 eV per atom and 10.6 Å³ per atom, and is listed with 40 atoms in its primitive cell. On its own mesh of k-points, that structure's gap is 1.0 eV in r²SCAN+U (a full calculation may find another magnetic order, and a gap that differs by about 1 eV).", "The magnetic order is undecided, since the lowest states are too close to rank with confidence.", "Occupations of the d shells' natural orbitals, out of 1 for each spin, with U = 2.5 eV on Fe and 1.4 eV on Ti: Fe1, majority 1.00, 0.99 × 3, 0.98 and minority 0.96, 0.14, 0.09, 0.04 × 2; Fe2, majority 1.00 × 3, 0.99 × 2 and minority 0.27, 0.26, 0.11, 0.10, 0.08; Fe3, majority 1.00 × 2, 0.99 × 2, 0.98 and minority 0.97, 0.13, 0.08, 0.04 × 2; Fe4, majority 1.00 × 2, 0.99, 0.98 × 2 and minority 0.97, 0.13, 0.09, 0.05, 0.04. Other sites are left out.", "The electrons with a U may settle in several states, and this is the lowest that a search found in this cell.", "The band gap runs from the top of the valence bands at Γ in the minority spin to the bottom of the conduction bands at a point near k = (0.38, −0.04, 0.17) in the other. The least direct gap within one spin lies at a point near k = (−0.42, 0.21, 0.25). Here k is in the reciprocal axes of the conventional cell."]}, "run_times": {"relaxation_and_ground_state": ["The learned potential PET-OMat, first guess at the structure, which DFT may not use (40 atoms): 10 s on 4 vCPUs (AMD EPYC).", "r²SCAN+U single point, 67 runs: from 16 s (40 atoms, 12 k-points, spin-polarised, light settings) to 5.4 min (40 atoms, 100 k-points, spin-polarised) on 16 vCPUs (AMD EPYC), summing to 2.3 h.", "r²SCAN+U search for the lowest filling of the orbitals, 2 runs (40 atoms, 9 k-points, spin-polarised, light settings): 88 s to 9.1 min each on 16 vCPUs (AMD EPYC).", "r²SCAN+U relaxation, 6 runs (spin-polarised): from 2.2 min (40 atoms, 24 k-points, 7 steps) to 16 min (40 atoms, 100 k-points, 13 steps) on 16 vCPUs (AMD EPYC), summing to 44 min.", "r²SCAN+U single point with band energies, 2 runs (40 atoms, 100 k-points, spin-polarised): 2.5 min (bands at 38 k-points) and 2.6 min (bands at 71 k-points) on 16 vCPUs (AMD EPYC).", "Together these used 52 vCPU-hours."]}}